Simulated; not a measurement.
{"formula": "C8H6Cl2HgN4", "space_group": "P2/c", "property": "one free layer's structure and bands, and the energy to peel it off the crystal", "method": {"name": "r²SCAN+rVV10, with HSE06 for the gap that is marked so", "program": "dft", "known_error": "In our tests its exfoliation energies lay within the wide scatter of measurements for three crystals and 35% under the one measurement for a fourth, the gaps of 11 monolayers were on average a fifth narrower than tunnelling spectra give on a substrate (which itself narrows them), and the ionisation energies of three dichalcogenides were within 0.15 eV of the usual values on a substrate, so that with the narrow gaps their affinities came out 0.4 to 0.6 eV too large, while wide-gap BN's ionisation energy was 1.5 eV too small. Those tests were all without HSE06."}, "notes": ["The layer's other figures leave out spin–orbit coupling.", "The shortest contact between the crystal's layers is N–H.", "The layer was relaxed with about 14 Å of vacuum between its images, keeping its symmetry, and wasn't tested for distortions or unstable vibrations. Its cell is converged to about 0.3% by its stress, with any steps made between relaxations in fixed cells.", "The space group and the ground state are the bulk crystal's, as are the sizes of the errors in the later notes, though their warnings about the method hold for the layer too.", "The remaining notes are on the crystal's structure and ground state.", "The gap in r²SCAN+rVV10 is typically 20 to 30% too narrow, by our tests."], "caution": "Some of these results are doubtful; see the notes after them.", "values": {"exfoliation_energy_meV_per_Å2": 20.5, "exfoliation_energy_meV_per_atom": 37, "layer_band_gap_eV": 2.6, "layer_gap_is_direct": false, "layer_least_direct_gap_eV": 2.8, "layer_valence_top_at": "Γ", "layer_conduction_bottom_at": "S", "layer_band_gap_hse06_eV": 3.56, "layer_band_gap_with_spin_orbit_eV": 2.56, "layer_ionisation_energy_eV": 6.53, "layer_electron_affinity_eV": 3.94, "layer_magnetic_order": "none", "layer_thickness_between_outermost_nuclei_Å": 5.83, "layer_strain_when_freed_percent": {"least": 0.1, "greatest": 0.3}, "layer_spacing_in_the_crystal_Å": 6.48, "shortest_contact_between_layers_Å": 2.57}, "structure": {"free_layer": {"layer_group_in_its_standard_setting": "p211", "cell": {"a": 3.722, "b": 10.152, "gamma": 90.0}, "columns": ["element", "x", "y", "height_Å"], "atoms": [["Hg", 0.0833, 0.0, 0.0], ["C", 0.9021, 0.2451, -2.229], ["C", 0.7958, 0.4605, -1.803], ["C", 0.9101, 0.4455, -0.479], ["C", 0.0199, 0.3194, -0.117], ["C", 0.0199, 0.6806, 0.117], ["C", 0.9101, 0.5545, 0.479], ["C", 0.7958, 0.5395, 1.803], ["C", 0.9021, 0.7549, 2.229], ["N", 0.7909, 0.3616, -2.674], ["N", 0.0161, 0.2205, -0.989], ["N", 0.0161, 0.7795, 0.989], ["N", 0.7909, 0.6384, 2.674], ["H", 0.8986, 0.1625, -2.916], ["H", 0.7006, 0.5555, -2.163], ["H", 0.1156, 0.7039, -0.882], ["H", 0.1156, 0.2961, 0.882], ["H", 0.7006, 0.4445, 2.163], ["H", 0.8986, 0.8375, 2.916], ["Cl", 0.5693, 0.9132, -1.677], ["Cl", 0.5693, 0.0868, 1.677]], "relaxed_in": "r²SCAN+rVV10"}, "bulk_crystal": {"cell": {"a": 10.122, "b": 3.717, "c": 12.96, "beta": 90.19}, "sites": [["Hg", "2e", 0, 0.1091, 0.25], ["C", "4g", 0.241, 0.1007, 0.5801], ["C", "4g", 0.3197, 0.0244, 0.242], ["C", "4g", 0.4446, 0.0948, 0.7136], ["C", "4g", 0.4577, 0.2165, 0.6121], ["N", "4g", 0.2193, 0.0212, 0.1753], ["N", "4g", 0.357, 0.2194, 0.5455], ["H", "4g", 0.1576, 0.1058, 0.5275], ["H", "4g", 0.2993, 0.1266, 0.319], ["H", "4g", 0.4484, 0.3206, 0.9158], ["Cl", "4g", 0.0911, 0.4077, 0.8785]], "relaxed_in": "r²SCAN+rVV10", "starting_structure": "a measured one from the Crystallography Open Database"}}, "ground_state": {"method": "r²SCAN+rVV10", "program": "dft", "energy_above_hull_meV_per_atom": 270, "magnetic_order": "none"}, "notes_on_the_results": {"notes": ["Where the edges lie is less sure than the gap, since other valleys may come close.", "In HSE06, by the DFT code, at the same positions and without spin–orbit coupling, the layer's gap is 3.56 eV, indirect by 0.23 eV. The crystal's gap in HSE06 is 3.73 eV.", "In the DFT code's r²SCAN+rVV10, the layer's gap is 2.56 eV with spin–orbit coupling and 2.60 eV without.", "The remaining notes are on the crystal's structure and ground state.", "The crystal's relaxation began in space group P-1 with 42 atoms in the primitive cell, and ended within 0.03 Å of the higher symmetry of space group P2/c."]}, "run_times": {"this_property": ["r²SCAN+rVV10 single point, 2 runs: 11 s (21 atoms, 18 k-points, cell with vacuum) and 14 s (42 atoms, 54 k-points) on 16 vCPUs (AMD EPYC).", "r²SCAN+rVV10 relaxation in a fixed cell, 3 runs (21 atoms, 18 k-points, cell with vacuum): from 13 s to 22 s (both of those: 6 steps) on 16 vCPUs (AMD EPYC), summing to 54 s.", "r²SCAN+rVV10 relaxation in a fixed cell, 2 runs: 11 s (21 atoms, 18 k-points, cell with vacuum, 5 steps) and 35 s (42 atoms, 54 k-points, 9 steps) on 16 vCPUs (AMD EPYC).", "r²SCAN+rVV10 single point, 5 runs (42 atoms, 54 k-points): 13 to 15 s each on 16 vCPUs (AMD EPYC), summing to 70 s.", "r²SCAN+rVV10 single point, 2 runs (21 atoms, cell with vacuum): 21 s (10 k-points) and 24 s (18 k-points) on 4 vCPUs (AMD EPYC).", "r²SCAN+rVV10 single point with band energies, 4 runs (21 atoms, cell with vacuum): from 17 s (18 k-points, bands at 28 k-points) to 29 s (12 k-points, bands at 53 k-points) on 16 vCPUs (AMD EPYC), summing to 87 s.", "HSE06 single point with band energies, 2 runs: 34 s (21 atoms, 18 k-points, bands at 5 k-points, cell with vacuum) and 34 s (42 atoms, 24 k-points, bands at 2 k-points) on 32 vCPUs (AMD EPYC).", "r²SCAN+rVV10+SOC single point with band energies (21 atoms, 10 k-points, bands at 13 k-points, cell with vacuum): 28 s on 16 vCPUs (AMD EPYC).", "Together these used 2.0 vCPU-hours."]}}